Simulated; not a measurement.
{"series": "A free film of HfO2 with faces that come from the fluorite cube's {111}, 3 layers of cations thick, at its crystal's own lattice, with 4 × (O replaced by 2 F) on each face of the cell", "what_changes": "the phase and its face", "about": "These values are gathered from the members' own records, and the series may have further members that aren't given here. A pair of members is compared in the methods that have both. The methods disagree on it if two put it in opposite orders, each by more than any stated margin, and it's otherwise too close to tell if one is within that margin. Signs are counted likewise. A percentage is null where the mean size is within the margin. Agreement between methods doesn't show that they're right.", "quantities": [{"quantity": "the mean surface energy of its two faces, against free HF and H2O at 0 K, in J/m²", "methods_and_checks": ["Single points, in VASP unless another code is named, on r²SCAN+rVV10 structures that the learned potential PET-MAD searched, at 0 K with static nuclei. One-shot HSE06 is HSE06's energy and levels on r²SCAN+rVV10's orbitals, without self-consistency. It hasn't been checked against measurements. A search with twice the effort, from another seed, found a lower form, by over 0.02 J/m², in 3 of 34 films with an ending or moved ions that keep their phase. The largest gain was 0.09 J/m², or 8% of their mean surface energy. The records give the forms so found, but a film with no such start may have missed as much."], "members": [{"member": "monoclinic (P2₁/c), (-111)", "r²SCAN+rVV10": -1.083, "r²SCAN": -1.193, "PBEsol": -0.938, "LDA": -1.188, "one-shot HSE06": -0.94, "HSE06": -0.945}, {"member": "monoclinic (P2₁/c), (111)", "note": "It was cut through a plane of cations, which left at least one face grooved or stepped, with its outer plane only partly filled. Its layers here are equal groups of cations in order of their heights as cut, and one may span two planes. It's so thin that our marks say little about its phase. It lies on another cut of the crystal than the one that breaks the fewest bonds, on which it ended higher or left its phase. Like films may lie on either cut, and a difference between them can be mainly due to that. The bare film that its change counts from lies on another cut of the crystal, so that change includes rearranging the film from one cut to the other. Its cut leaves two unlike faces.", "r²SCAN+rVV10": -0.821, "r²SCAN": -1.006, "PBEsol": -0.794, "LDA": -0.848, "one-shot HSE06": -0.911, "HSE06": -0.917}, {"member": "polar orthorhombic (Pca2₁), (111)", "note": "A film that we count as having left this phase is 0.04 J/m² lower in r²SCAN+rVV10. Its faces have over 11 μC/cm² of uncancelled charge. It may be partway to the tetragonal (P4₂/nmc) phase, whose crystal, turned and evenly strained, fits its middle better than its own does: the atoms are a root-mean-square 0.27 Å off, against 0.29. It was cut through a plane of cations, which left at least one face grooved or stepped, with its outer plane only partly filled. Its layers here are equal groups of cations in order of their heights as cut, and one may span two planes. It's so thin that our marks say little about its phase. It lies on another cut of the crystal than the one that breaks the fewest bonds, on which it ended higher or left its phase. Like films may lie on either cut, and a difference between them can be mainly due to that. The bare film that its change counts from lies on another cut of the crystal, so that change includes rearranging the film from one cut to the other."}, {"member": "tetragonal (P4₂/nmc), (101)", "note": "A film that we count as having left this phase is 0.07 J/m² lower in r²SCAN+rVV10. It was cut through a plane of cations, which left at least one face grooved or stepped, with its outer plane only partly filled. Its layers here are equal groups of cations in order of their heights as cut, and one may span two planes. It's so thin that our marks say little about its phase. It lies on another cut of the crystal than the one that breaks the fewest bonds, on which it ended higher or left its phase. Like films may lie on either cut, and a difference between them can be mainly due to that. The bare film that its change counts from lies on another cut of the crystal, so that change includes rearranging the film from one cut to the other. The bare film that its change counts from is only metastable, 0.05 J/m² over one that has left the phase, in r²SCAN+rVV10.", "r²SCAN+rVV10": -1.095, "r²SCAN": -1.293, "PBEsol": -1.05, "LDA": -1.144, "one-shot HSE06": -1.175, "HSE06": -1.179}], "agreement": {"margin": 0.02, "all methods": {"on_each_member's_sign": {"agree": 3, "disagree": 0}, "on_each_pair's_order": {"agree": 2, "disagree": 1}}, "r²SCAN against r²SCAN+rVV10": {"on_each_member's_sign": {"agree": 3, "disagree": 0}, "on_each_pair's_order": {"agree": 2, "disagree": 0, "too_close_to_tell": 1}, "mean_difference": -0.164, "mean_absolute_difference_as_percent_of_the_mean_size": 16.4, "mean_absolute_difference_in_changes_between_members_as_percent_of_their_mean_size": 32.1}, "PBEsol against r²SCAN+rVV10": {"on_each_member's_sign": {"agree": 3, "disagree": 0}, "on_each_pair's_order": {"agree": 2, "disagree": 0, "too_close_to_tell": 1}, "mean_difference": 0.0723, "mean_absolute_difference_as_percent_of_the_mean_size": 7.2, "mean_absolute_difference_in_changes_between_members_as_percent_of_their_mean_size": 43.1}, "LDA against r²SCAN+rVV10": {"on_each_member's_sign": {"agree": 3, "disagree": 0}, "on_each_pair's_order": {"agree": 2, "disagree": 0, "too_close_to_tell": 1}, "mean_difference": -0.0603, "mean_absolute_difference_as_percent_of_the_mean_size": 6.0, "mean_absolute_difference_in_changes_between_members_as_percent_of_their_mean_size": 28.5}, "one-shot HSE06 against r²SCAN+rVV10": {"on_each_member's_sign": {"agree": 3, "disagree": 0}, "on_each_pair's_order": {"agree": 2, "disagree": 0, "too_close_to_tell": 1}, "mean_difference": -0.009, "mean_absolute_difference_as_percent_of_the_mean_size": 10.4, "mean_absolute_difference_in_changes_between_members_as_percent_of_their_mean_size": 85.0}, "HSE06 against r²SCAN+rVV10": {"on_each_member's_sign": {"agree": 3, "disagree": 0}, "on_each_pair's_order": {"agree": 2, "disagree": 0, "too_close_to_tell": 1}, "mean_difference": -0.014, "mean_absolute_difference_as_percent_of_the_mean_size": 10.6, "mean_absolute_difference_in_changes_between_members_as_percent_of_their_mean_size": 85.4}}}, {"quantity": "the film's energy over the compound's usual crystal, against free HF and H2O at 0 K, in meV per cation", "methods_and_checks": ["Single points, in VASP unless another code is named, on r²SCAN+rVV10 structures that the learned potential PET-MAD searched, at 0 K with static nuclei. One-shot HSE06 is HSE06's energy and levels on r²SCAN+rVV10's orbitals, without self-consistency. It hasn't been checked against measurements. A search with twice the effort, from another seed, found a lower form, by over 0.02 J/m², in 3 of 34 films with an ending or moved ions that keep their phase. The largest gain was 0.09 J/m², or 8% of their mean surface energy. The records give the forms so found, but a film with no such start may have missed as much."], "members": [{"member": "monoclinic (P2₁/c), (-111)", "r²SCAN+rVV10": -490.8, "r²SCAN": -540.7, "PBEsol": -424.9, "LDA": -538.1, "one-shot HSE06": -426.1, "HSE06": -428.2}, {"member": "monoclinic (P2₁/c), (111)", "note": "It was cut through a plane of cations, which left at least one face grooved or stepped, with its outer plane only partly filled. Its layers here are equal groups of cations in order of their heights as cut, and one may span two planes. It's so thin that our marks say little about its phase. It lies on another cut of the crystal than the one that breaks the fewest bonds, on which it ended higher or left its phase. Like films may lie on either cut, and a difference between them can be mainly due to that. The bare film that its change counts from lies on another cut of the crystal, so that change includes rearranging the film from one cut to the other. Its cut leaves two unlike faces.", "r²SCAN+rVV10": -415.2, "r²SCAN": -508.7, "PBEsol": -401.5, "LDA": -428.7, "one-shot HSE06": -460.5, "HSE06": -463.5}, {"member": "polar orthorhombic (Pca2₁), (111)", "note": "A film that we count as having left this phase is 0.04 J/m² lower in r²SCAN+rVV10. Its faces have over 11 μC/cm² of uncancelled charge. It may be partway to the tetragonal (P4₂/nmc) phase, whose crystal, turned and evenly strained, fits its middle better than its own does: the atoms are a root-mean-square 0.27 Å off, against 0.29. It was cut through a plane of cations, which left at least one face grooved or stepped, with its outer plane only partly filled. Its layers here are equal groups of cations in order of their heights as cut, and one may span two planes. It's so thin that our marks say little about its phase. It lies on another cut of the crystal than the one that breaks the fewest bonds, on which it ended higher or left its phase. Like films may lie on either cut, and a difference between them can be mainly due to that. The bare film that its change counts from lies on another cut of the crystal, so that change includes rearranging the film from one cut to the other.", "r²SCAN+rVV10": -418.0, "r²SCAN": -493.2, "PBEsol": -387.2, "LDA": -443.9, "one-shot HSE06": -434.0, "HSE06": -436.6}, {"member": "tetragonal (P4₂/nmc), (101)", "note": "A film that we count as having left this phase is 0.07 J/m² lower in r²SCAN+rVV10. It was cut through a plane of cations, which left at least one face grooved or stepped, with its outer plane only partly filled. Its layers here are equal groups of cations in order of their heights as cut, and one may span two planes. It's so thin that our marks say little about its phase. It lies on another cut of the crystal than the one that breaks the fewest bonds, on which it ended higher or left its phase. Like films may lie on either cut, and a difference between them can be mainly due to that. The bare film that its change counts from lies on another cut of the crystal, so that change includes rearranging the film from one cut to the other. The bare film that its change counts from is only metastable, 0.05 J/m² over one that has left the phase, in r²SCAN+rVV10.", "r²SCAN+rVV10": -381.6, "r²SCAN": -453.9, "PBEsol": -353.5, "LDA": -417.4, "one-shot HSE06": -391.0, "HSE06": -393.8}], "agreement": {"margin": 3.0, "all methods": {"on_each_member's_sign": {"agree": 4, "disagree": 0}, "on_each_pair's_order": {"agree": 3, "disagree": 3}}, "r²SCAN against r²SCAN+rVV10": {"on_each_member's_sign": {"agree": 4, "disagree": 0}, "on_each_pair's_order": {"agree": 5, "disagree": 0, "too_close_to_tell": 1}, "mean_difference": -72.7, "mean_absolute_difference_as_percent_of_the_mean_size": 17.1, "mean_absolute_difference_in_changes_between_members_as_percent_of_their_mean_size": 40.5}, "PBEsol against r²SCAN+rVV10": {"on_each_member's_sign": {"agree": 4, "disagree": 0}, "on_each_pair's_order": {"agree": 5, "disagree": 0, "too_close_to_tell": 1}, "mean_difference": 34.6, "mean_absolute_difference_as_percent_of_the_mean_size": 8.1, "mean_absolute_difference_in_changes_between_members_as_percent_of_their_mean_size": 48.2}, "LDA against r²SCAN+rVV10": {"on_each_member's_sign": {"agree": 4, "disagree": 0}, "on_each_pair's_order": {"agree": 5, "disagree": 0, "too_close_to_tell": 1}, "mean_difference": -30.6, "mean_absolute_difference_as_percent_of_the_mean_size": 7.2, "mean_absolute_difference_in_changes_between_members_as_percent_of_their_mean_size": 33.7}, "one-shot HSE06 against r²SCAN+rVV10": {"on_each_member's_sign": {"agree": 4, "disagree": 0}, "on_each_pair's_order": {"agree": 3, "disagree": 2, "too_close_to_tell": 1}, "mean_difference": -1.5, "mean_absolute_difference_as_percent_of_the_mean_size": 7.9, "mean_absolute_difference_in_changes_between_members_as_percent_of_their_mean_size": 101.9}, "HSE06 against r²SCAN+rVV10": {"on_each_member's_sign": {"agree": 4, "disagree": 0}, "on_each_pair's_order": {"agree": 3, "disagree": 2, "too_close_to_tell": 1}, "mean_difference": -4.12, "mean_absolute_difference_as_percent_of_the_mean_size": 8.3, "mean_absolute_difference_in_changes_between_members_as_percent_of_their_mean_size": 102.6}}}, {"quantity": "the film's gap, in eV", "methods_and_checks": ["Single points, in VASP unless another code is named, on r²SCAN+rVV10 structures that the learned potential PET-MAD searched, at 0 K with static nuclei. One-shot HSE06 is HSE06's energy and levels on r²SCAN+rVV10's orbitals, without self-consistency. The crystals' ionisation energies in HSE06, one-shot or self-consistent, against 9 from photoemission on oxides and GaN: 7% off on average (our mark is 10%), and 3 are too large in size; the changes between them are 71% off (mark 50%), and 24 of 27 go the right way. This missed our marks. A search with twice the effort, from another seed, found a lower form, by over 0.02 J/m², in 3 of 34 films with an ending or moved ions that keep their phase. The largest gain was 0.09 J/m², or 8% of their mean surface energy. The records give the forms so found, but a film with no such start may have missed as much. One-shot gaps are wider than self-consistent ones by 10% in TiO2, 32% in CeO2, and within 5% of them in our other compounds that had both."], "members": [{"member": "monoclinic (P2₁/c), (-111)", "r²SCAN+rVV10": 5.32, "one-shot HSE06": 6.61, "HSE06": 6.51}, {"member": "monoclinic (P2₁/c), (111)", "note": "It was cut through a plane of cations, which left at least one face grooved or stepped, with its outer plane only partly filled. Its layers here are equal groups of cations in order of their heights as cut, and one may span two planes. It's so thin that our marks say little about its phase. It lies on another cut of the crystal than the one that breaks the fewest bonds, on which it ended higher or left its phase. Like films may lie on either cut, and a difference between them can be mainly due to that. The bare film that its change counts from lies on another cut of the crystal, so that change includes rearranging the film from one cut to the other. Its cut leaves two unlike faces.", "r²SCAN+rVV10": 5.34, "one-shot HSE06": 6.61, "HSE06": 6.51}, {"member": "polar orthorhombic (Pca2₁), (111)", "note": "A film that we count as having left this phase is 0.04 J/m² lower in r²SCAN+rVV10. Its faces have over 11 μC/cm² of uncancelled charge. It may be partway to the tetragonal (P4₂/nmc) phase, whose crystal, turned and evenly strained, fits its middle better than its own does: the atoms are a root-mean-square 0.27 Å off, against 0.29. It was cut through a plane of cations, which left at least one face grooved or stepped, with its outer plane only partly filled. Its layers here are equal groups of cations in order of their heights as cut, and one may span two planes. It's so thin that our marks say little about its phase. It lies on another cut of the crystal than the one that breaks the fewest bonds, on which it ended higher or left its phase. Like films may lie on either cut, and a difference between them can be mainly due to that. The bare film that its change counts from lies on another cut of the crystal, so that change includes rearranging the film from one cut to the other.", "r²SCAN+rVV10": 5.43, "one-shot HSE06": 6.7, "HSE06": 6.6}, {"member": "tetragonal (P4₂/nmc), (101)", "note": "A film that we count as having left this phase is 0.07 J/m² lower in r²SCAN+rVV10. It was cut through a plane of cations, which left at least one face grooved or stepped, with its outer plane only partly filled. Its layers here are equal groups of cations in order of their heights as cut, and one may span two planes. It's so thin that our marks say little about its phase. It lies on another cut of the crystal than the one that breaks the fewest bonds, on which it ended higher or left its phase. Like films may lie on either cut, and a difference between them can be mainly due to that. The bare film that its change counts from lies on another cut of the crystal, so that change includes rearranging the film from one cut to the other. The bare film that its change counts from is only metastable, 0.05 J/m² over one that has left the phase, in r²SCAN+rVV10.", "r²SCAN+rVV10": 5.56, "one-shot HSE06": 6.85, "HSE06": 6.74}], "agreement": {"margin": 0.05, "all methods": {"on_each_member's_sign": {"agree": 4, "disagree": 0}, "on_each_pair's_order": {"agree": 5, "disagree": 0, "too_close_to_tell": 1}}, "one-shot HSE06 against r²SCAN+rVV10": {"on_each_member's_sign": {"agree": 4, "disagree": 0}, "on_each_pair's_order": {"agree": 5, "disagree": 0, "too_close_to_tell": 1}, "mean_difference": 1.28, "mean_absolute_difference_as_percent_of_the_mean_size": 23.6, "mean_absolute_difference_in_changes_between_members_as_percent_of_their_mean_size": 9.9}, "HSE06 against r²SCAN+rVV10": {"on_each_member's_sign": {"agree": 4, "disagree": 0}, "on_each_pair's_order": {"agree": 5, "disagree": 0, "too_close_to_tell": 1}, "mean_difference": 1.18, "mean_absolute_difference_as_percent_of_the_mean_size": 21.8, "mean_absolute_difference_in_changes_between_members_as_percent_of_their_mean_size": 8.6}}}, {"quantity": "the crystal's ionisation energy through the film's faces, as their mean, in eV", "methods_and_checks": ["Single points, in VASP unless another code is named, on r²SCAN+rVV10 structures that the learned potential PET-MAD searched, at 0 K with static nuclei. One-shot HSE06 is HSE06's energy and levels on r²SCAN+rVV10's orbitals, without self-consistency. The crystals' ionisation energies in HSE06, one-shot or self-consistent, against 9 from photoemission on oxides and GaN: 7% off on average (our mark is 10%), and 3 are too large in size; the changes between them are 71% off (mark 50%), and 24 of 27 go the right way. This missed our marks. A search with twice the effort, from another seed, found a lower form, by over 0.02 J/m², in 3 of 34 films with an ending or moved ions that keep their phase. The largest gain was 0.09 J/m², or 8% of their mean surface energy. The records give the forms so found, but a film with no such start may have missed as much. One-shot gaps are wider than self-consistent ones by 10% in TiO2, 32% in CeO2, and within 5% of them in our other compounds that had both."], "members": [{"member": "monoclinic (P2₁/c), (-111)", "r²SCAN+rVV10": 9.64, "one-shot HSE06": 10.38, "HSE06": 10.51}, {"member": "monoclinic (P2₁/c), (111)", "note": "It was cut through a plane of cations, which left at least one face grooved or stepped, with its outer plane only partly filled. Its layers here are equal groups of cations in order of their heights as cut, and one may span two planes. It's so thin that our marks say little about its phase. It lies on another cut of the crystal than the one that breaks the fewest bonds, on which it ended higher or left its phase. Like films may lie on either cut, and a difference between them can be mainly due to that. The bare film that its change counts from lies on another cut of the crystal, so that change includes rearranging the film from one cut to the other. Its cut leaves two unlike faces.", "r²SCAN+rVV10": 9.05, "one-shot HSE06": 9.78, "HSE06": 9.89}, {"member": "polar orthorhombic (Pca2₁), (111)", "note": "A film that we count as having left this phase is 0.04 J/m² lower in r²SCAN+rVV10. Its faces have over 11 μC/cm² of uncancelled charge. It may be partway to the tetragonal (P4₂/nmc) phase, whose crystal, turned and evenly strained, fits its middle better than its own does: the atoms are a root-mean-square 0.27 Å off, against 0.29. It was cut through a plane of cations, which left at least one face grooved or stepped, with its outer plane only partly filled. Its layers here are equal groups of cations in order of their heights as cut, and one may span two planes. It's so thin that our marks say little about its phase. It lies on another cut of the crystal than the one that breaks the fewest bonds, on which it ended higher or left its phase. Like films may lie on either cut, and a difference between them can be mainly due to that. The bare film that its change counts from lies on another cut of the crystal, so that change includes rearranging the film from one cut to the other."}, {"member": "tetragonal (P4₂/nmc), (101)", "note": "A film that we count as having left this phase is 0.07 J/m² lower in r²SCAN+rVV10. It was cut through a plane of cations, which left at least one face grooved or stepped, with its outer plane only partly filled. Its layers here are equal groups of cations in order of their heights as cut, and one may span two planes. It's so thin that our marks say little about its phase. It lies on another cut of the crystal than the one that breaks the fewest bonds, on which it ended higher or left its phase. Like films may lie on either cut, and a difference between them can be mainly due to that. The bare film that its change counts from lies on another cut of the crystal, so that change includes rearranging the film from one cut to the other. The bare film that its change counts from is only metastable, 0.05 J/m² over one that has left the phase, in r²SCAN+rVV10.", "r²SCAN+rVV10": 9.09, "one-shot HSE06": 9.8, "HSE06": 9.94}], "agreement": {"margin": 0.05, "all methods": {"on_each_member's_sign": {"agree": 3, "disagree": 0}, "on_each_pair's_order": {"agree": 2, "disagree": 0, "too_close_to_tell": 1}}, "one-shot HSE06 against r²SCAN+rVV10": {"on_each_member's_sign": {"agree": 3, "disagree": 0}, "on_each_pair's_order": {"agree": 2, "disagree": 0, "too_close_to_tell": 1}, "mean_difference": 0.727, "mean_absolute_difference_as_percent_of_the_mean_size": 7.8, "mean_absolute_difference_in_changes_between_members_as_percent_of_their_mean_size": 5.1}, "HSE06 against r²SCAN+rVV10": {"on_each_member's_sign": {"agree": 3, "disagree": 0}, "on_each_pair's_order": {"agree": 2, "disagree": 0, "too_close_to_tell": 1}, "mean_difference": 0.853, "mean_absolute_difference_as_percent_of_the_mean_size": 9.2, "mean_absolute_difference_in_changes_between_members_as_percent_of_their_mean_size": 5.1}}}, {"quantity": "the energy of the change from the bare film, against free HF and H2O at 0 K, in eV for each (O replaced by 2 F)", "methods_and_checks": ["Single points, in VASP unless another code is named, on r²SCAN+rVV10 structures that the learned potential PET-MAD searched, at 0 K with static nuclei. One-shot HSE06 is HSE06's energy and levels on r²SCAN+rVV10's orbitals, without self-consistency. It hasn't been checked against measurements. A search with twice the effort, from another seed, found a lower form, by over 0.02 J/m², in 3 of 34 films with an ending or moved ions that keep their phase. The largest gain was 0.09 J/m², or 8% of their mean surface energy. The records give the forms so found, but a film with no such start may have missed as much."], "members": [{"member": "monoclinic (P2₁/c), (-111)", "r²SCAN+rVV10": -1.757, "r²SCAN": -1.671, "PBEsol": -1.44, "LDA": -1.758, "one-shot HSE06": -1.409, "HSE06": -1.409}, {"member": "monoclinic (P2₁/c), (111)", "note": "It was cut through a plane of cations, which left at least one face grooved or stepped, with its outer plane only partly filled. Its layers here are equal groups of cations in order of their heights as cut, and one may span two planes. It's so thin that our marks say little about its phase. It lies on another cut of the crystal than the one that breaks the fewest bonds, on which it ended higher or left its phase. Like films may lie on either cut, and a difference between them can be mainly due to that. The bare film that its change counts from lies on another cut of the crystal, so that change includes rearranging the film from one cut to the other. Its cut leaves two unlike faces.", "r²SCAN+rVV10": -1.916, "r²SCAN": -1.876, "PBEsol": -1.651, "LDA": -1.876, "one-shot HSE06": -1.702, "HSE06": -1.704}, {"member": "polar orthorhombic (Pca2₁), (111)", "note": "A film that we count as having left this phase is 0.04 J/m² lower in r²SCAN+rVV10. Its faces have over 11 μC/cm² of uncancelled charge. It may be partway to the tetragonal (P4₂/nmc) phase, whose crystal, turned and evenly strained, fits its middle better than its own does: the atoms are a root-mean-square 0.27 Å off, against 0.29. It was cut through a plane of cations, which left at least one face grooved or stepped, with its outer plane only partly filled. Its layers here are equal groups of cations in order of their heights as cut, and one may span two planes. It's so thin that our marks say little about its phase. It lies on another cut of the crystal than the one that breaks the fewest bonds, on which it ended higher or left its phase. Like films may lie on either cut, and a difference between them can be mainly due to that. The bare film that its change counts from lies on another cut of the crystal, so that change includes rearranging the film from one cut to the other.", "r²SCAN+rVV10": -1.871, "r²SCAN": -1.833, "PBEsol": -1.614, "LDA": -1.852, "one-shot HSE06": -1.663, "HSE06": -1.664}, {"member": "tetragonal (P4₂/nmc), (101)", "note": "A film that we count as having left this phase is 0.07 J/m² lower in r²SCAN+rVV10. It was cut through a plane of cations, which left at least one face grooved or stepped, with its outer plane only partly filled. Its layers here are equal groups of cations in order of their heights as cut, and one may span two planes. It's so thin that our marks say little about its phase. It lies on another cut of the crystal than the one that breaks the fewest bonds, on which it ended higher or left its phase. Like films may lie on either cut, and a difference between them can be mainly due to that. The bare film that its change counts from lies on another cut of the crystal, so that change includes rearranging the film from one cut to the other. The bare film that its change counts from is only metastable, 0.05 J/m² over one that has left the phase, in r²SCAN+rVV10.", "r²SCAN+rVV10": -1.84, "r²SCAN": -1.813, "PBEsol": -1.592, "LDA": -1.822, "one-shot HSE06": -1.652, "HSE06": -1.653}], "agreement": {"margin": 0.03, "all methods": {"on_each_member's_sign": {"agree": 4, "disagree": 0}, "on_each_pair's_order": {"agree": 4, "disagree": 0, "too_close_to_tell": 2}}, "r²SCAN against r²SCAN+rVV10": {"on_each_member's_sign": {"agree": 4, "disagree": 0}, "on_each_pair's_order": {"agree": 5, "disagree": 0, "too_close_to_tell": 1}, "mean_difference": 0.0478, "mean_absolute_difference_as_percent_of_the_mean_size": 2.6, "mean_absolute_difference_in_changes_between_members_as_percent_of_their_mean_size": 35.2}, "PBEsol against r²SCAN+rVV10": {"on_each_member's_sign": {"agree": 4, "disagree": 0}, "on_each_pair's_order": {"agree": 5, "disagree": 0, "too_close_to_tell": 1}, "mean_difference": 0.272, "mean_absolute_difference_as_percent_of_the_mean_size": 14.7, "mean_absolute_difference_in_changes_between_members_as_percent_of_their_mean_size": 42.3}, "LDA against r²SCAN+rVV10": {"on_each_member's_sign": {"agree": 4, "disagree": 0}, "on_each_pair's_order": {"agree": 4, "disagree": 0, "too_close_to_tell": 2}, "mean_difference": 0.019, "mean_absolute_difference_as_percent_of_the_mean_size": 1.1, "mean_absolute_difference_in_changes_between_members_as_percent_of_their_mean_size": 24.4}, "one-shot HSE06 against r²SCAN+rVV10": {"on_each_member's_sign": {"agree": 4, "disagree": 0}, "on_each_pair's_order": {"agree": 5, "disagree": 0, "too_close_to_tell": 1}, "mean_difference": 0.239, "mean_absolute_difference_as_percent_of_the_mean_size": 13.0, "mean_absolute_difference_in_changes_between_members_as_percent_of_their_mean_size": 95.7}, "HSE06 against r²SCAN+rVV10": {"on_each_member's_sign": {"agree": 4, "disagree": 0}, "on_each_pair's_order": {"agree": 5, "disagree": 0, "too_close_to_tell": 1}, "mean_difference": 0.238, "mean_absolute_difference_as_percent_of_the_mean_size": 12.9, "mean_absolute_difference_in_changes_between_members_as_percent_of_their_mean_size": 96.1}}}, {"quantity": "the mean surface stress, in N/m", "methods_and_checks": ["Single points, in VASP unless another code is named, on r²SCAN+rVV10 structures that the learned potential PET-MAD searched, at 0 K with static nuclei. One-shot HSE06 is HSE06's energy and levels on r²SCAN+rVV10's orbitals, without self-consistency. It hasn't been checked against measurements. A search with twice the effort, from another seed, found a lower form, by over 0.02 J/m², in 3 of 34 films with an ending or moved ions that keep their phase. The largest gain was 0.09 J/m², or 8% of their mean surface energy. The records give the forms so found, but a film with no such start may have missed as much."], "members": [{"member": "monoclinic (P2₁/c), (-111)", "r²SCAN+rVV10": -0.72}, {"member": "monoclinic (P2₁/c), (111)", "note": "It was cut through a plane of cations, which left at least one face grooved or stepped, with its outer plane only partly filled. Its layers here are equal groups of cations in order of their heights as cut, and one may span two planes. It's so thin that our marks say little about its phase. It lies on another cut of the crystal than the one that breaks the fewest bonds, on which it ended higher or left its phase. Like films may lie on either cut, and a difference between them can be mainly due to that. The bare film that its change counts from lies on another cut of the crystal, so that change includes rearranging the film from one cut to the other. Its cut leaves two unlike faces.", "r²SCAN+rVV10": 0.01}, {"member": "polar orthorhombic (Pca2₁), (111)", "note": "A film that we count as having left this phase is 0.04 J/m² lower in r²SCAN+rVV10. Its faces have over 11 μC/cm² of uncancelled charge. It may be partway to the tetragonal (P4₂/nmc) phase, whose crystal, turned and evenly strained, fits its middle better than its own does: the atoms are a root-mean-square 0.27 Å off, against 0.29. It was cut through a plane of cations, which left at least one face grooved or stepped, with its outer plane only partly filled. Its layers here are equal groups of cations in order of their heights as cut, and one may span two planes. It's so thin that our marks say little about its phase. It lies on another cut of the crystal than the one that breaks the fewest bonds, on which it ended higher or left its phase. Like films may lie on either cut, and a difference between them can be mainly due to that. The bare film that its change counts from lies on another cut of the crystal, so that change includes rearranging the film from one cut to the other."}, {"member": "tetragonal (P4₂/nmc), (101)", "note": "A film that we count as having left this phase is 0.07 J/m² lower in r²SCAN+rVV10. It was cut through a plane of cations, which left at least one face grooved or stepped, with its outer plane only partly filled. Its layers here are equal groups of cations in order of their heights as cut, and one may span two planes. It's so thin that our marks say little about its phase. It lies on another cut of the crystal than the one that breaks the fewest bonds, on which it ended higher or left its phase. Like films may lie on either cut, and a difference between them can be mainly due to that. The bare film that its change counts from lies on another cut of the crystal, so that change includes rearranging the film from one cut to the other. The bare film that its change counts from is only metastable, 0.05 J/m² over one that has left the phase, in r²SCAN+rVV10.", "r²SCAN+rVV10": -1.45}]}]}